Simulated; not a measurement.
{"formula": "MgGeF4", "space_group": "C2", "property": "Pockels effect", "method": {"name": "r²SCAN perturbation theory for χ⁽²⁾, the Raman tensors and the Born charges, and r²SCAN+rVV10 finite displacements for the vibrations at Γ, in a clamped cell at 0 K and at low optical frequency", "program": "The DFT code, with our own scripts for combining those by Veithen, Gonze and Ghosez's formula", "known_error": "In our tests on ten bulk crystals with gaps over 1.5 eV in r²SCAN, a main entry was typically 16% from the measured one and 0.6 to 1.3 times it, but three or four times off against films of AlN and GaN, and other entries were rougher."}, "notes": ["r is in Voigt's notation, with x along a, y along b and z normal to both. Symmetry gives the entries that aren't listed, and all change sign in the inverted crystal.", "Each largest value is over all polarisations of the light and directions of the field. The field's sense, which isn't given, is the one that makes r positive, and its parts' signs follow that.", "A field E changes the refractive index n by −n³rE/2.", "The electrons' and the ions' parts are given for the six largest entries only.", "The remaining notes are on the crystal's structure and ground state.", "The gap of a halide in r²SCAN+rVV10 is typically 25 to 35% too narrow, by our tests."], "values": {"largest_r_pm_per_V": 2.18, "largest_n3r_pm_per_V": 8.26, "largest_n3r_over_the_permittivity_along_the_field_pm_per_V": 1.44, "of_the_largest_r": {"light_polarised": "at θ = 59° from z and φ = 125° from x", "field": "at θ = 71° from z and φ = −23° from x", "electrons_part_pm_per_V": 0.36, "ions_part_pm_per_V": 1.81, "clamped_permittivity_along_the_field": 5.97, "vibrations_that_give_most": [{"frequency_cm-1": 61, "part_pm_per_V": 1.54, "kinetic_energy": "50% on F and 47% on Ge"}]}, "of_the_largest_n3r_over_the_permittivity": {"light_polarised": "at θ = 63° from z and φ = 126° from x", "field": "at θ = 86° from z and φ = −24° from x", "refractive_index": 1.559, "r_pm_per_V": 2.11, "electrons_part_pm_per_V": 0.41, "ions_part_pm_per_V": 1.69, "clamped_permittivity_along_the_field": 5.55, "vibrations_that_give_most": [{"frequency_cm-1": 61, "part_pm_per_V": 0.93, "kinetic_energy": "50% on F and 47% on Ge"}, {"frequency_cm-1": 368, "part_pm_per_V": -0.42, "kinetic_energy": "76% on Mg and 16% on F"}]}, "r_pm_per_V": {"r61": 1.4, "r41": -1.27, "r43": -1.13, "r52": -0.88, "r22": 0.73, "r12": 0.38, "r32": -0.32, "r63": -0.15}, "electrons_parts_pm_per_V": {"r61": 0.2, "r41": -0.14, "r43": -0.08, "r52": -0.15, "r22": 0.73, "r12": 0.21}, "ions_parts_pm_per_V": {"r61": 1.21, "r41": -1.13, "r43": -1.05, "r52": -0.73, "r22": 0.0, "r12": 0.17}, "refractive_indices_for_light_polarised": {"at θ = 77° from z and φ = 0° from x": 1.532, "at θ = 13° from z and φ = 180° from x": 1.542, "along b": 1.58}}, "structure": {"cell": {"a": 13.432, "b": 5.554, "c": 4.689, "beta": 110.22}, "sites": [["Mg", "2a", 0, 0, 0], ["Mg", "2b", 0, 0.4521, 0.5], ["Ge", "4c", 0.1938, 0.8059, 0.6624], ["F", "4c", 0.0592, 0.7438, 0.3224], ["F", "4c", 0.063, 0.2302, 0.3086], ["F", "4c", 0.1321, 0.9841, 0.8923], ["F", "4c", 0.1454, 0.5323, 0.8095]], "relaxed_in": "r²SCAN+rVV10", "starting_structure": "a calculated one from the Alexandria database"}, "ground_state": {"method": "r²SCAN+rVV10", "program": "dft", "energy_above_hull_meV_per_atom": 92, "magnetic_order": "none"}, "notes_on_the_results": {"notes": ["The electrons' response keeps r²SCAN's own gap, which is about 4.9 eV on its k-mesh, though a mesh can miss the band edges. The cell is clamped, as above its acoustic resonances, so the part that a piezoelectric strain adds is left out.", "An assumed error of 0.06 eV/Å² in the force constants could change the largest r by about 0.29 pm/V.", "The product n³r is largest for about the same light and field as r.", "The remaining notes are on the crystal's structure and ground state.", "The crystal's relaxation began in space group P1 with 12 atoms in the primitive cell, and ended within 0.03 Å of the higher symmetry of space group C2."]}, "run_times": {"this_property": ["r²SCAN DFPT Raman tensors and χ⁽²⁾ with their ground state (12 atoms, 36 k-points, 80-point k-mesh for the density and further k-points of its own for the field's response): 94 s on 16 vCPUs (Intel Xeon).", "r²SCAN+rVV10 finite-difference Γ-point phonons with their ground state (12 atoms, 72 k-points): 3.5 min on 16 vCPUs (Intel Xeon).", "r²SCAN DFPT permittivity and Born charges with their ground state (12 atoms, 72 k-points, further k-points of its own for the field's response): 13 s on 16 vCPUs (AMD EPYC).", "Together these used 84 vCPU-minutes."]}}